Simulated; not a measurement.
{"formula": "Ni7Cu4Zn", "space_group": "P-1", "property": "magnetic ground state among collinear orders", "method": {"name": "r²SCAN", "program": "dft", "known_error": "On metals of V to Ni other than oxides and halides in our tests, it told rightly whether a magnet has a net moment or is an antiferromagnet in 82 of 96, made strong magnets' net moments 14% too large on average, and gave moments to 13 of 22 that have no magnetic order. Its competing phases and elements may have used any of our builds. Put on one zero, their energies agreed within 0.13 meV per atom in nine of ten, but about one magnetic run in fifty ended in another state."}, "notes": ["The moments are spins alone, and a site's is that within a sphere whose radius is about 0.4 of its atom's shortest bond.", "A label such as Ni1 counts that element's sites, in the structure's order.", "Moments that are too large can reverse the polarisation's sign, as they do in iron.", "In our tests r²SCAN made most magnetic metals' net moments too large, a few by over half. A weak moment can be several times too large, and even a large one may not be real."], "caution": "Some of these results are doubtful; see the notes after them.", "values": {"magnetic_order": "ferromagnetic", "kind_of_order_is_decided_in_this_method": false, "net_moment_μB_per_formula_unit": 3.11, "magnetisation_T": 0.28, "site_moments_μB": {"Ni1": 0.53, "Ni2": 0.46, "Ni3": 0.52, "Ni4": 0.47}, "spin_polarisation_at_fermi_level_percent": -59, "list_of_orders": [{"order": "parallel spins", "energy_meV_per_magnetic_atom": 0}, {"order": "spins opposed in none of the Ni2–Ni3 pairs at 2.46 Å, none of the Ni3–Ni3 pairs at 2.47 Å, none of the Ni2–Ni4 pairs at 2.48 Å, all of the Ni2–Ni2 pairs at 2.50 Å and none of the Ni3–Ni4 pairs at 2.50 Å", "energy_meV_per_magnetic_atom": 4.4}, {"order": "spins opposed in none of the Ni2–Ni3 pairs at 2.46 Å, none of the Ni3–Ni3 pairs at 2.47 Å, none of the Ni2–Ni4 pairs at 2.48 Å, all of the Ni2–Ni2 pairs at 2.50 Å and all of the Ni3–Ni4 pairs at 2.50 Å", "energy_meV_per_magnetic_atom": 7.6}, {"order": "spins opposed in all of the Ni2–Ni3 pairs at 2.46 Å, none of the Ni3–Ni3 pairs at 2.47 Å, none of the Ni2–Ni4 pairs at 2.48 Å, none of the Ni2–Ni2 pairs at 2.50 Å and all of the Ni3–Ni4 pairs at 2.50 Å (0.3 μB on Ni)", "energy_meV_per_magnetic_atom": 17.1}]}, "structure": {"cell": {"a": 4.301, "b": 5.001, "c": 6.583, "alpha": 100.98, "beta": 108.79, "gamma": 89.92}, "sites": [["Ni", "1a", 0, 0, 0], ["Ni", "2i", 0.0036, 0.1673, 0.6686], ["Ni", "2i", 0.4952, 0.2466, 0.9977], ["Ni", "2i", 0.5013, 0.4155, 0.6677], ["Cu", "2i", 0.0009, 0.668, 0.6648], ["Cu", "2i", 0.4999, 0.0835, 0.334], ["Zn", "1c", 0, 0.5, 0]], "relaxed_in": "r²SCAN", "starting_structure": "a calculated one from the Alexandria database"}, "ground_state": {"method": "r²SCAN", "program": "dft", "energy_above_hull_meV_per_atom": 51}, "notes_on_the_results": {"notes": ["By their coarse meshes of k-points, the list's energies can be several meV off.", "The polarisation is averaged over about 0.1 eV, and is negative since it favours the minority spin.", "The magnetic order is undecided, since the lowest states are too close to rank with confidence. One of them has opposed spins and no net moment, and the values are for another.", "This is the lowest state found from 38 collinear starts. The list's distances and energies, per Ni, are from rougher runs with fewer k-points, on the structure relaxed from parallel spins. With the two compared states relaxed and with the full k-points, the best other state lies 3.0 meV per Ni higher. The list leaves out further states, from +8.0 up."]}}